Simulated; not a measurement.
{"property": "migration barrier of a dopant or an impurity", "host": "Cu2O", "host_structure": "cuprite", "guest": "Au", "defect": "interstitial Au", "charge": -1, "unpaired_electrons": 0, "choice_of_charge": "A rough first look in r²SCAN tried the charges +3, +1 and −1, and set aside +3, for which it had no lowest form that held its carriers. This one was taken as the lowest of the rest over part of the gap. It needn't be the stable one at a given Fermi level.", "definition": "The highest point of the lowest path that was found on which the guest can travel without end in at least one direction, counted from the defect's lowest form (a form is a relaxed local minimum), at a fixed charge and spin. As for diffusion in equilibrium, the path needn't pass through that form, though a guest that starts there has to get out of it first. The guest may take a host atom's site while that atom stays beside it (within 3.3 Å for the lowest form, unless the path has a lower one, and about 4.7 Å on the way, or 0.3 Å more in the larger cell). It leaves out the energy to form the defect, and any trapping at others.", "method": "Plane-wave PAW DFT in our DFT code, on the host's r²SCAN lattice, with the supercell fixed and all atoms free. Forms were relaxed from many starts and joined by climbing-image elastic bands, in r²SCAN at 420 eV, in 96 sites with one mean-value k-point. The search then went on from its low forms and hops in 192 sites with one mean-value k-point. In all it took 281 relaxations and 258 bands in r²SCAN. r²SCAN's barrier is from single points on the deciding structures, at 520 eV with 2×2×2 k-points. HSE06's adds to each of those the change from r²SCAN to HSE06 in the 96-site cell, where both relaxed the forms and the bands. HSE06 had no search of its own. The barrier has no spin polarisation. Single points at 420 eV, with the searches' k-points, then tested the lowest form and the highest saddle against r²SCAN's triplet and, if that lay under 2.5 eV above, against a start with opposite spins. Warnings about magnetism can come from those. A charged cell has a uniform background, and no correction, which would nearly cancel in a barrier. There is no zero-point, thermal, spin–orbit or added dispersion term.", "known_errors": "Against measured barriers of interstitials, r²SCAN missed 13 in covalent semiconductors, mostly silicon, by 0.11 eV on average (at worst 0.75 too low); 5 of H, Li and He in TiO₂, SnO₂ and In₂O₃ by 0.42 eV on average (at worst 1.15 too low); and 10 loosely measured ones, most in nitrides, by 0.43 eV on average (at worst 1.15 too low). HSE06 did about as well. None was of a halogen or in HfO₂, ZrO₂ or Al₂O₃, and a measured barrier can include trapping or be along a harder direction. The search can miss a lower form or path. A second one, with other random starts and twice the effort, moved 3 of 97 barriers by over 0.1 eV. VASP, on the same structures, came within 0.02 eV of 18 r²SCAN barriers of closed-shell defects in hosts with a gap, on average, and 0.11 at worst.", "doubts": ["Some of these results are doubtful; see the notes after them."], "migration_barrier_eV": {"r2SCAN": 0.69, "HSE06": 0.71}, "r2SCAN_barrier_is_for_travel": "in all three dimensions", "directions": {"about": "These are r²SCAN's as relaxed, and those by extent count from form A. Directions and planes are in the conventional cell, and stand for their equivalents, which together may span more dimensions than one path does. All but the lowest had a lighter search, and so are upper bounds.", "r2SCAN_barriers_by_extent_of_travel_eV": {"in all three dimensions": 0.68}}, "path": {"about": "Structures and energies here are r²SCAN's as relaxed, before the final single points, and energies count from form A. A letter stands for all of a form's copies by symmetry, and a hop may be taken either way. Up to five of the lowest forms are listed, with those on the path. Other atoms than those named may lie well off their sites.", "forms": {"A": {"r2SCAN_energy_eV": 0.0, "is": "Au between the sites, with a displaced O atom 2.9 Å from it. Nearest to the guest are 9 Cu at 2.46 to 2.92 Å and 2 O at 2.87 to 2.88 Å."}, "B": {"r2SCAN_energy_eV": 0.05, "is": "Au between the sites, with a displaced O atom 2.9 Å from it. Nearest to the guest are 6 Cu at 2.41 to 2.63 Å, 2 O at 2.91 Å and 1 Cu at 2.94 Å."}, "C": {"r2SCAN_energy_eV": 0.24, "is": "Au 0.5 Å from a site of Cu, with a displaced Cu atom 4.2 Å from it. Nearest to the guest are 1 O at 2.21 Å and 3 Cu at 2.49 to 2.57 Å."}, "D": {"r2SCAN_energy_eV": 0.27, "is": "Au between the sites, with a displaced O atom 2.9 Å from it. Nearest to the guest are 6 Cu at 2.46 to 2.64 Å, 2 O at 2.88 to 2.92 Å and 2 Cu at 2.93 to 2.95 Å."}, "E": {"r2SCAN_energy_eV": 0.28, "is": "Au between the sites, with a displaced O atom 3.0 Å from it. Nearest to the guest are 8 Cu at 2.40 to 2.99 Å and 2 O at 2.90 to 2.95 Å."}, "F": {"r2SCAN_energy_eV": 0.37, "is": "Au 0.8 Å from a site of Cu, with a displaced Cu atom 2.4 Å from it. Nearest to the guest are 1 O at 2.30 Å and 6 Cu at 2.43 to 2.77 Å."}, "G": {"r2SCAN_energy_eV": 0.47, "is": "Au 0.7 Å from a site of Cu, with a displaced Cu atom 2.4 Å from it. Nearest to the guest are 1 O at 2.42 Å and 7 Cu at 2.44 to 2.89 Å."}, "H": {"r2SCAN_energy_eV": 0.56, "is": "Au 1.0 Å from a site of Cu, with a displaced Cu atom 2.4 Å from it. Nearest to the guest are 7 Cu at 2.44 to 2.76 Å, 1 O at 2.65 Å and 1 O at 2.90 Å."}}, "hops": [{"hop": 1, "between": ["H", "A"], "largest_moves": "Cu by 1.2 Å and Au by 0.5 Å", "r2SCAN_energies_along_it_eV": [0.56, 0.59, 0.35, 0.06, 0.0]}, {"hop": 2, "between": ["H", "F"], "largest_moves": "Cu by 0.8 Å and Cu by 0.7 Å", "r2SCAN_energies_along_it_eV": [0.56, 0.56, 0.48, 0.4, 0.37]}, {"hop": 3, "between": ["F", "B"], "largest_moves": "Cu by 1.1 Å, O by 0.9 Å and Au by 0.5 Å", "r2SCAN_energies_along_it_eV": [0.37, 0.49, 0.34, 0.22, 0.15, 0.11, 0.05, 0.05]}, {"hop": 4, "between": ["B", "D"], "largest_moves": "O by 2.3 Å, Au by 1.8 Å, Cu by 1.1 Å and Cu by 1.0 Å", "r2SCAN_energies_along_it_eV": [0.04, 0.06, 0.27, 0.28, 0.29, 0.28, 0.38, 0.42, 0.31, 0.27]}, {"hop": 5, "between": ["B", "G"], "largest_moves": "Cu by 2.5 Å and Au by 1.5 Å", "r2SCAN_energies_along_it_eV": [0.05, 0.09, 0.28, 0.5, 0.55, 0.68, 0.67, 0.54, 0.48], "is_the_highest": true}, {"hop": 6, "between": ["G", "C"], "largest_moves": "O by 1.7 Å, Cu by 1.1 Å and Au by 0.7 Å", "r2SCAN_energies_along_it_eV": [0.47, 0.53, 0.53, 0.51, 0.37, 0.29, 0.25]}, {"hop": 7, "between": ["F", "C"], "largest_moves": "O by 1.5 Å, Cu by 1.2 Å, Au by 1.1 Å, Cu by 1.0 Å and Cu by 1.0 Å", "r2SCAN_energies_along_it_eV": [0.37, 0.38, 0.44, 0.6, 0.56, 0.48, 0.31, 0.24]}], "a_sequence_of_hops_that_repeats": [1, 2, 3, 4, 4, 5, 6, 7, 2, 1], "at_the_highest_saddle": "Nearest to the guest are 6 Cu at 2.39 to 2.73 Å, 1 O at 2.70 Å and 2 O at 2.91 to 2.98 Å.", "in_HSE06": "Its value is from another path than this one, which comes close in r²SCAN."}, "other_spins_with_energies_over_this_lowest_form": [{"unpaired_electrons": 2, "lowest_form_eV": {"r2SCAN_in_the_smaller_cell": 0.48}, "top_of_its_path_eV": {"r2SCAN_in_the_smaller_cell": 0.93}}], "r2SCAN_as_relaxed_by_sites_in_the_supercell_eV": {"96": 0.7, "192": 0.68, "96, for the larger cell's form and saddle": 0.72}, "structures": {"about": "The cells are the host's r²SCAN ones. The atoms are those within 4.5 Å of the guest, in Å from it, as r²SCAN relaxed them. The saddle needn't lie beside the lowest form.", "space_group": "Pn-3m (224)", "conventional_cell_ang": [[4.246, 0.0, 0.0], [0.0, 4.246, 0.0], [0.0, 0.0, 4.246]], "supercell_ang": [[8.491, 8.491, 8.491], [-8.491, 8.491, -8.491], [-8.491, 8.491, 8.491]], "lowest_form": ["Au 0.00 0.00 0.00", "Cu -2.44 0.26 0.09", "Cu 1.03 0.49 -2.26", "Cu -1.12 1.39 1.82", "Cu 1.04 -2.28 0.51", "Cu 0.90 2.50 0.00", "Cu 0.91 -0.23 2.49", "Cu -1.57 -1.16 1.84", "Cu -1.27 -1.65 -1.90", "O 0.22 -1.93 2.11", "O 2.07 1.61 -1.18", "Cu 2.89 0.40 -0.03", "O -0.18 -0.68 -3.07", "O -2.66 1.59 -1.27", "O -0.32 3.19 1.24", "Cu -1.30 2.46 -2.12", "O 1.97 -2.84 -0.99", "O -2.39 -2.80 -0.93", "O 1.84 1.26 3.15", "Cu 2.98 -1.73 -2.04", "Cu -3.59 -1.88 0.18", "O 3.85 -0.73 1.10", "Cu -1.30 -3.91 0.09", "Cu -3.59 0.35 -2.24", "Cu -3.59 0.34 2.30", "Cu 3.07 -1.92 2.31", "Cu 2.91 2.36 2.13", "O -2.45 1.47 3.29", "Cu -1.25 0.29 -4.20", "Cu -3.58 2.56 -0.01", "Cu 0.86 -3.88 -2.02", "Cu -1.35 0.34 4.27"], "highest_saddle": ["Au 0.00 0.00 0.00", "Cu -0.09 -1.55 -1.82", "Cu -0.40 1.44 2.00", "Cu -0.65 0.76 -2.38", "Cu 1.72 -0.90 1.75", "Cu 1.99 1.45 -0.92", "O -1.45 -2.24 0.45", "Cu -2.41 1.22 -0.40", "O -1.47 2.38 0.78", "O 0.73 0.21 2.89", "Cu -2.36 -1.07 1.52", "O 1.30 1.05 -2.58", "Cu -0.35 3.26 -0.40", "O 2.68 -1.99 0.58", "Cu 1.65 -3.06 -0.54", "Cu 1.97 -0.63 -2.89", "Cu -0.37 -3.18 1.55", "O 2.80 2.22 0.58", "Cu -2.48 -1.05 -2.63", "O -3.45 0.10 -1.50", "Cu 3.78 -0.95 -0.49", "Cu -0.29 -0.92 3.92", "Cu 1.75 3.28 1.66", "Cu -2.49 -3.26 -0.61", "O -3.33 0.07 2.64", "Cu 3.85 1.13 1.61", "O -1.33 2.17 -3.58", "Cu 1.84 1.22 3.91"]}, "notes_on_the_results": {"doubts": ["The lowest form's or the saddle's largest moves, in the smaller cell and then in HSE06, add up to over 0.8 Å, so HSE06's value is less sure."]}, "warnings_in_any_run_including_those_set_aside": {"cutoff_below_recommended": "The cutoff of 420 eV is below the recommended 500 eV.", "lost_moment": "An atom or the cell lost its initial magnetic moment.", "neb_end_point": "The last end point has a residual force of 0.184 eV/Å, so the barrier from this end point is underestimated.", "barrier_in_doubt": "The path is highest at an end point, so it has no barrier, to the accuracy of force_tolerance.", "changed_spin": "The magnetic moment of an atom or the cell changed by 0.1 Bohr magnetons between two SCF runs.", "neb_electronic_states": "The barrier may be based on energies from two different electronic states."}, "run_times": ["a first look at one charge, with several r²SCAN relaxations side by side, in our DFT code (97 atoms): 715 s on 16 vCPUs (AMD EPYC).", "a stretch of the search, which is many r²SCAN relaxations and elastic bands, in our DFT code, 23 runs (97 to 193 atoms): 1,348 to 8,421 s each on 16 vCPUs (AMD EPYC, Intel Xeon).", "r²SCAN single point, in our DFT code, 6 runs (97 atoms): 32 to 102 s each on 16 vCPUs (AMD EPYC, Intel Xeon).", "r²SCAN single point, at the higher cutoff and on the finer mesh, in our DFT code, 8 runs (193 atoms): 317 to 428 s each on 16 vCPUs (AMD EPYC).", "relaxations in r²SCAN and then in HSE06, in our DFT code, 2 runs (97 atoms): 190 to 210 s each on 16 vCPUs (AMD EPYC).", "elastic bands in r²SCAN and then in HSE06, with their ends' relaxations, in our DFT code, 6 runs (97 atoms): 492 to 2,470 s each on 16 vCPUs (AMD EPYC, Intel Xeon).", "HSE06 single point, in our DFT code (97 atoms): 131 s on 16 vCPUs (AMD EPYC).", "r²SCAN single points that test a closed shell against spin-polarised states, in our DFT code (193 atoms): 629 s on 16 vCPUs (AMD EPYC).", "r²SCAN and HSE06 single points that test a closed shell against spin-polarised states, in our DFT code, 2 runs (97 atoms): 633 to 818 s each on 16 vCPUs (AMD EPYC)."]}